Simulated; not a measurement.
{"formula": "Ba2Ti6O13", "space_group": "C2/m", "property": "vacancy", "of": {"defect": "Ti vacancy", "charge": 0}, "method": {"name": "r²SCAN+U (U = 1.4 eV on Ti) supercell, relaxed in a fixed cell", "program": "dft"}, "notes": ["Only the neutral defect was calculated, though in a crystal with a gap a charged one may cost less.", "An element's sites are numbered in the order in which the structure lists them.", "The remaining notes are on the crystal's structure and ground state.", "r²SCAN+U can choose the wrong magnetic order, or give one to a crystal that really has none.", "A U can give moments to a compound with one d electron that really has none, as it does the metal SrVO₃, and VO₂, whose ions really pair."], "values": {"formation_energy_with_its_atom_put_in_its_element_eV": null, "element_as": null, "change_of_net_moment_muB": null}, "structure": {"cell": {"a": 15.175, "b": 3.954, "c": 9.088, "beta": 98.41}, "sites": [["Ba", "4i", 0.4492, 0, 0.2246], ["Ti", "4i", 0.1207, 0, 0.0991], ["Ti", "4i", 0.1689, 0, 0.4435], ["Ti", "4i", 0.2471, 0, 0.7787], ["O", "2a", 0, 0, 0], ["O", "4i", 0.0709, 0, 0.301], ["O", "4i", 0.13, 0, 0.6201], ["O", "4i", 0.1696, 0, 0.9201], ["O", "4i", 0.2358, 0, 0.2461], ["O", "4i", 0.2996, 0, 0.57], ["O", "4i", 0.3754, 0, 0.8896]], "relaxed_in": "r²SCAN+U (U = 1.4 eV on Ti)", "starting_structure": "a calculated one from the Materials Project"}, "ground_state": {"method": "r²SCAN+U", "program": "dft", "energy_above_hull_meV_per_atom": 0, "magnetic_order": "antiferromagnetic"}, "notes_on_the_results": {"notes": ["Its energy isn't settled. It changes the moments of atoms over 5.0 Å away by up to 0.5 μB, so the supercell has left the crystal's magnetic state. It changes how the orbitals are filled over 5.0 Å away, so the supercell has left the crystal's state. In a supercell of 126 atoms that repeats every 12.0 Å, the calculation gave 2.97 eV for the vacancy on Ti3, against Ti's fitted energy. The cell's net moment changed by 2.00 μB. A lone vacancy's energy in this crystal may be very different, so nothing here counts as a value. A learned potential (PET-OMat) gave DFT its first guess. Six further starting structures for DFT, on one of the sites, had a new bond or two between the vacancy's anions. Those gave no clearly lower form."]}, "run_times": {"this_property": ["The learned potential PET-OMat, relaxations of a supercell with a vacancy (125 atoms, 3 defect positions): 83 s on 16 vCPUs (AMD EPYC).", "r²SCAN+U relaxation in a fixed cell, 9 runs (8 k-points, spin-polarised): from 8.4 min (125 atoms, 12 steps) to 16 min (125 atoms, 16 steps) on 16 vCPUs (AMD EPYC), summing to 1.8 h.", "r²SCAN+U single point, 7 runs (spin-polarised): from 18 s (42 atoms, 24 k-points) to 8.3 min (125 atoms, 3×3×3 k-mesh) on 16 vCPUs (AMD EPYC), summing to 34 min.", "Together these used 39 vCPU-hours.", "Its runs, timed or not, include those on the perfect crystal, but not any shared ones behind its element's energy."]}}